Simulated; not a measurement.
{"formula": "Hf3AuN", "space_group": "Cmcm", "property": "relaxed structure and formation energy", "method": {"name": "r²SCAN", "program": "our DFT code", "known_error": "On compounds other than oxides and halides in our tests, it missed measured formation enthalpies by 0.06 eV per atom and volumes by 1.6% on average. Its competing phases and elements may have used any of our builds. Put on one zero, their energies agreed within 0.13 meV per atom in nine of ten, but about one magnetic run in fifty ended in another state."}, "notes": ["A learned potential took the relaxation's first steps, and DFT finished it. No distortion of lower symmetry was looked for, except any that an order of spins or orbitals brings, so the crystal may be unstable against one.", "The values with spin–orbit coupling rest on a further run, with no atom moved. All the others leave it out. In our tests on six compounds, our DFT code and VASP differed by 0.01 eV per atom on average in the coupling's effect on the formation energy.", "The hull is built from a list of measured and predicted phases of these elements, in the same method. Most of those were relaxed by a learned potential and then loosely by DFT, which in a few left the potential's cell as it was.", "In our tests the cohesive energies of 22 transition metals missed by 0.4 eV per atom on average, and a compound carries its elements' errors in proportion.", "The states at the Fermi level are averaged over about 0.1 eV.", "A label such as Hf1 counts that element's sites, in the structure's order.", "The formation energy is relative to hcp Hf, fcc Au and N₂ molecules.", "Our list of phases has no other structure of this formula, so none was compared."], "values": {"formation_energy_eV_per_atom": -1.121, "energy_above_hull_meV_per_atom": 0, "cohesive_energy_eV_per_atom": 6.58, "band_gap_eV": 0.0, "states_at_fermi_level_per_eV_per_atom": 0.53, "unenhanced_sommerfeld_coefficient_mJ_per_K2_per_mol_of_atoms": 1.25, "density_g_per_cm3": 14.72, "volume_Å3_per_atom": 16.84, "magnetic_order": "none", "formation_energy_with_spin_orbit_eV_per_atom": -1.144, "band_gap_with_spin_orbit_eV": 0.0, "states_at_fermi_level_with_spin_orbit_per_eV_per_atom": 0.53, "dimensions_of_bonding": 3, "is_polar": false, "nearest_neighbours_Å": {"Hf–N": 2.24, "Hf–Au": 2.82}, "neighbours": {"Hf1": "2 N at 2.29 Å (154° apart), 3 Au (2 at 2.86 and 1 at 3.35 Å) and 10 Hf (4 at 3.14, 4 at 3.26 and 2 at 3.33 Å)", "Hf2": "2 N at 2.24 Å (96° apart), 3 Au (2 at 2.82 and 1 at 2.99 Å) and 10 Hf at 3.01 to 3.61 Å", "Au": "9 Hf (8 at 2.82 to 2.99 and 1 at 3.35 Å) and 2 Au at 3.33 Å", "N": "6 Hf (4 at 2.24 and 2 at 2.29 Å) [NHf₆ octahedron, angles 84 to 96°]"}, "lowest_mixture_of_other_formulas": [{"formula": "Hf2Au", "space_group": "I4/mmm", "share_of_atoms": 0.4, "formation_energy_eV_per_atom": -0.461, "structure_is_from": "the Materials Project"}, {"formula": "Hf3N2", "space_group": "R-3m", "share_of_atoms": 0.333, "formation_energy_eV_per_atom": -1.608, "structure_is_from": "the Materials Project"}, {"formula": "Hf2AuN", "space_group": "Cmcm", "share_of_atoms": 0.267, "formation_energy_eV_per_atom": -1.276, "structure_is_from": "Alexandria"}], "energy_above_that_mixture_meV_per_atom": -60}, "structure": {"cell": {"a": 3.327, "b": 11.367, "c": 8.905}, "sites": [["Hf", "4c", 0, 0.0455, 0.25], ["Hf", "8f", 0, 0.3728, 0.0471], ["Au", "4c", 0, 0.7504, 0.25], ["N", "4a", 0, 0, 0]], "relaxed_in": "r²SCAN", "before_relaxation": {"source": "a calculated one from the Alexandria database", "space_group": "Cmcm", "cell": {"a": 3.33, "b": 11.442, "c": 8.963}, "sites": [["Hf", "4c", 0, 0.0443, 0.25], ["Hf", "8f", 0, 0.3736, 0.0466], ["Au", "4c", 0, 0.7502, 0.25], ["N", "4a", 0, 0, 0]]}}, "notes_on_the_results": {"notes": ["The relaxed crystal is itself among the listed phases, one from OQMD.", "No lower state came from starting with parallel or opposed spins."]}, "run_times": {"relaxation_and_ground_state": ["The learned potential PET-MAD, first guess at the structure, which DFT may not use (10 atoms): 12 s on 4 vCPUs (AMD EPYC).", "Our DFT code, r²SCAN single point, 10 runs (10 atoms): from 13 s (192 k-points, light settings) to 42 s (180 k-points, spin-polarised, light settings) on 4 vCPUs (AMD EPYC), summing to 4.5 min.", "Our DFT code, r²SCAN single point, 3 runs (spin-polarised, light settings): from 16 s (10 atoms, 180 k-points) to 25 s (20 atoms, 96 k-points) on 16 vCPUs (AMD EPYC), summing to 58 s.", "Our DFT code, r²SCAN relaxation (10 atoms, 288 k-points, 6 steps): 19 s on 16 vCPUs (AMD EPYC).", "Our DFT code, r²SCAN single point with band energies (10 atoms, 288 k-points, bands at 238 k-points): 9 s on 16 vCPUs (AMD EPYC).", "Our DFT code, r²SCAN single point with density of states (10 atoms, 108 k-points, 864-point k-mesh for the density of states): 14 s on 16 vCPUs (AMD EPYC).", "Our DFT code, r²SCAN+SOC single point with density of states (10 atoms, 108 k-points, 864-point k-mesh for the density of states): 30 s on 16 vCPUs (AMD EPYC).", "Together these used 53 vCPU-minutes."]}}